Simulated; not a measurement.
{"material": "amorphous Sc₀.₇Ge₀.₃O₁.₆₅ on GaN", "family": "amorphous insulators on GaN and silicon carbide", "design": {"channel": "GaN", "host": "Sc", "guest": "Ge", "share": 0.3, "nitrogen": 0}, "what": "one periodic stack of amorphous Sc₀.₇Ge₀.₃O₁.₆₅ and GaN(0001), with two interfaces", "formula": "Ga120Sc30Ge13H18N120O80", "method": "Quenched from the melt with the learned potential PET-MAD, and partly relaxed in r²SCAN with the channel's inner planes held. The barriers use this stack's line-up, HSE06 edges for the channel, and dielectric-dependent PBE0 edges for the vibrating glass. The channel is two mirrored halves, whose backs are capped with hydrogen and face each other across a gap.", "check_against_measurements": {"summary": "Barriers for holes were compared with 18 photoemission values from three groups, mostly of simple oxides on GaN. A change of insulator within one group's values was 0.63 eV off, against 1.03 eV for predicting no change, but among the metal oxides alone it was hardly better than predicting no change. Barriers for electrons failed the same check (1.6 eV off, no better than no change), and oxynitrides, the interface's own dipole and the other properties are unchecked.", "properties": {"barrier for holes": {"bar": "missed, with an error in a change of 0.63 eV, where 0.5 was allowed and predicting no change gives 1.03", "least_change_taken_as_resolved": "0.65 eV"}}, "failed": {"barrier for electrons": "an error in a change of 1.63 eV, against a bar of 0.50 and 1.60 for predicting no change"}}, "known_limit": "Against 12 measured cases on GaN and SiC, ten of this method's conduction edges were within about 0.8 eV, as often high as low. MgO's was about 3 eV too low, and that of an oxide of Al and Ti 1.5 eV too high. So a change in the barrier for electrons between insulators was no better than predicting none.", "caveats": ["By our own rule, a cell is partly crystallised if its cations' strongest Bragg peak is over half a perfect crystal's. Glassy ones have 0.15 to 0.4 of it, and some lie between.", "The hybrid's gaps of these glasses can miss those of real films by about 2 eV either way. Silica's is 9.9 eV against a measured 8.9 (Afanas'ev and Stesmans, 2000), and MgO's barriers on GaN are 2.3 eV for holes and 0.1 for electrons, against a measured 1.2 and 2.8 (Supardan and colleagues, 2019)."], "quench_ps": 13.8, "partly_crystallised": false, "strongest_bragg_peak_of_the_cations": 0.232, "barriers_ev": {"electrons": 1.479, "holes": 1.349}, "r2scan_gap_at_one_k_point_ev": 2.421, "largest_force_left_ev_angstrom": 0.119, "structure_from_learned_potential": {"lattice_angstrom": [[9.567, 5.524, 0.0], [-9.567, 5.524, 0.0], [0.0, 0.0, 46.364]], "sites_fractional": [["Ga", 0.0054, 0.5016, 0.6034], ["Ga", 0.1713, 0.838, 0.6049], ["Ga", 0.9962, 0.9961, 0.6082], ["Ga", 0.1738, 0.3309, 0.6023], ["Ga", 0.3378, 0.6661, 0.6031], ["Ga", 0.3357, 0.1644, 0.6046], ["Ga", 0.5014, 0.5, 0.6055], ["Ga", 0.6677, 0.8373, 0.6061], ["Ga", 0.5034, 0.0011, 0.6047], ["Ga", 0.669, 0.3335, 0.6029], ["Ga", 0.8363, 0.6649, 0.6072], ["Ga", 0.8352, 0.1637, 0.6035], ["N", 0.1705, 0.6699, 0.5908], ["N", 0.3371, 0.0017, 0.5906], ["N", 0.1659, 0.1597, 0.5915], ["N", 0.337, 0.4988, 0.59], ["N", 0.5017, 0.835, 0.5905], ["N", 0.5011, 0.3336, 0.5911], ["N", 0.6692, 0.6674, 0.5932], ["N", 0.8341, 0.9985, 0.5907], ["N", 0.6707, 0.1678, 0.5904], ["N", 0.8376, 0.5007, 0.591], ["N", 0.0006, 0.8316, 0.5927], ["N", 0.0051, 0.3323, 0.5912], ["Ga", 0.1674, 0.6677, 0.5489], ["Ga", 0.3339, 0.0002, 0.5489], ["Ga", 0.1657, 0.1642, 0.5493], ["Ga", 0.3342, 0.5, 0.5484], ["Ga", 0.5009, 0.8341, 0.5489], ["Ga", 0.4996, 0.3334, 0.549], ["Ga", 0.6673, 0.6671, 0.5501], ["Ga", 0.8336, 0.9993, 0.5492], ["Ga", 0.6671, 0.1665, 0.5487], ["Ga", 0.834, 0.5009, 0.549], ["Ga", 0.9998, 0.8333, 0.5501], ["Ga", 0.0003, 0.333, 0.5488], ["N", 0.0, 0.5, 0.5353], ["N", 0.1667, 0.8333, 0.5353], ["N", 0.0, 0.0, 0.5353], ["N", 0.1667, 0.3333, 0.5353], ["N", 0.3333, 0.6667, 0.5353], ["N", 0.3333, 0.1667, 0.5353], ["N", 0.5, 0.5, 0.5353], ["N", 0.6667, 0.8333, 0.5353], ["N", 0.5, 0.0, 0.5353], ["N", 0.6667, 0.3333, 0.5353], ["N", 0.8333, 0.6667, 0.5353], ["N", 0.8333, 0.1667, 0.5353], ["Ga", 0.0, 0.5, 0.4931], ["Ga", 0.1667, 0.8333, 0.4931], ["Ga", 0.0, 0.0, 0.4931], ["Ga", 0.1667, 0.3333, 0.4931], ["Ga", 0.3333, 0.6667, 0.4931], ["Ga", 0.3333, 0.1667, 0.4931], ["Ga", 0.5, 0.5, 0.4931], ["Ga", 0.6667, 0.8333, 0.4931], ["Ga", 0.5, 0.0, 0.4931], ["Ga", 0.6667, 0.3333, 0.4931], ["Ga", 0.8333, 0.6667, 0.4931], ["Ga", 0.8333, 0.1667, 0.4931], ["N", 0.1667, 0.6667, 0.4793], ["N", 0.3333, 1.0, 0.4793], ["N", 0.1667, 0.1667, 0.4793], ["N", 0.3333, 0.5, 0.4793], ["N", 0.5, 0.8333, 0.4793], ["N", 0.5, 0.3333, 0.4793], ["N", 0.6667, 0.6667, 0.4793], ["N", 0.8333, 1.0, 0.4793], ["N", 0.6667, 0.1667, 0.4793], ["N", 0.8333, 0.5, 0.4793], ["N", 0.0, 0.8333, 0.4793], ["N", 1.0, 0.3333, 0.4793], ["Ga", 0.1667, 0.6667, 0.4371], ["Ga", 0.3333, 1.0, 0.4371], ["Ga", 0.1667, 0.1667, 0.4371], ["Ga", 0.3333, 0.5, 0.4371], ["Ga", 0.5, 0.8333, 0.4371], ["Ga", 0.5, 0.3333, 0.4371], ["Ga", 0.6667, 0.6667, 0.4371], ["Ga", 0.8333, 1.0, 0.4371], ["Ga", 0.6667, 0.1667, 0.4371], ["Ga", 0.8333, 0.5, 0.4371], ["Ga", 0.0, 0.8333, 0.4371], ["Ga", 1.0, 0.3333, 0.4371], ["N", 0.0, 0.5, 0.4233], ["N", 0.1667, 0.8333, 0.4233], ["N", 0.0, 0.0, 0.4233], ["N", 0.1667, 0.3333, 0.4233], ["N", 0.3333, 0.6667, 0.4233], ["N", 0.3333, 0.1667, 0.4233], ["N", 0.5, 0.5, 0.4233], ["N", 0.6667, 0.8333, 0.4233], ["N", 0.5, 0.0, 0.4233], ["N", 0.6667, 0.3333, 0.4233], ["N", 0.8333, 0.6667, 0.4233], ["N", 0.8333, 0.1667, 0.4233], ["Ga", 0.0, 0.5, 0.3811], ["Ga", 0.1667, 0.8333, 0.3811], ["Ga", 0.0, 0.0, 0.3811], ["Ga", 0.1667, 0.3333, 0.3811], ["Ga", 0.3333, 0.6667, 0.3811], ["Ga", 0.3333, 0.1667, 0.3811], ["Ga", 0.5, 0.5, 0.3811], ["Ga", 0.6667, 0.8333, 0.3811], ["Ga", 0.5, 0.0, 0.3811], ["Ga", 0.6667, 0.3333, 0.3811], ["Ga", 0.8333, 0.6667, 0.3811], ["Ga", 0.8333, 0.1667, 0.3811], ["N", 0.1667, 0.6667, 0.3673], ["N", 0.3333, 1.0, 0.3673], ["N", 0.1667, 0.1667, 0.3673], ["N", 0.3333, 0.5, 0.3673], ["N", 0.5, 0.8333, 0.3673], ["N", 0.5, 0.3333, 0.3673], ["N", 0.6667, 0.6667, 0.3673], ["N", 0.8333, 1.0, 0.3673], ["N", 0.6667, 0.1667, 0.3673], ["N", 0.8333, 0.5, 0.3673], ["N", 0.0, 0.8333, 0.3673], ["N", 1.0, 0.3333, 0.3673], ["H", 0.3333, 1.0, 0.3453], ["H", 0.1667, 0.1667, 0.3453], ["H", 0.3333, 0.5, 0.3453], ["H", 0.5, 0.8333, 0.3453], ["H", 0.6667, 0.6667, 0.3453], ["H", 0.6667, 0.1667, 0.3453], ["H", 0.8333, 0.5, 0.3453], ["H", 0.0, 0.8333, 0.3453], ["H", 1.0, 0.3333, 0.3453], ["Ga", 0.0041, 0.5037, 0.9999], ["Ga", 0.1637, 0.8324, 0.9984], ["Ga", 0.992, 0.9957, 0.9999], ["Ga", 0.1634, 0.3318, 0.9987], ["Ga", 0.3312, 0.6661, 0.0011], ["Ga", 0.3252, 0.1647, 0.0019], ["Ga", 0.4984, 0.5002, 0.9997], ["Ga", 0.6654, 0.8328, 0.0019], ["Ga", 0.4953, 0.9984, 0.9999], ["Ga", 0.6605, 0.3301, 0.9996], ["Ga", 0.8303, 0.6609, 0.999], ["Ga", 0.8299, 0.165, 0.0007], ["N", 0.168, 0.6704, 0.0145], ["N", 0.3284, 0.9985, 0.0139], ["N", 0.1585, 0.1627, 0.0138], ["N", 0.3302, 0.4979, 0.0135], ["N", 0.4981, 0.8345, 0.0142], ["N", 0.4959, 0.333, 0.0137], ["N", 0.6666, 0.6651, 0.0141], ["N", 0.8302, 0.9996, 0.0144], ["N", 0.663, 0.1657, 0.0133], ["N", 0.8304, 0.494, 0.0131], ["N", 0.9959, 0.831, 0.0129], ["N", 0.9971, 0.3322, 0.0137], ["Ga", 0.167, 0.6676, 0.0561], ["Ga", 0.3323, 0.999, 0.0558], ["Ga", 0.1652, 0.1663, 0.056], ["Ga", 0.3328, 0.4994, 0.0557], ["Ga", 0.4997, 0.8338, 0.0562], ["Ga", 0.4999, 0.3338, 0.056], ["Ga", 0.6671, 0.6662, 0.0559], ["Ga", 0.8334, 0.0002, 0.0564], ["Ga", 0.6663, 0.1667, 0.0558], ["Ga", 0.8332, 0.4991, 0.0555], ["Ga", 0.9998, 0.833, 0.0553], ["Ga", 0.0001, 0.3335, 0.0556], ["N", 0.0, 0.5, 0.0698], ["N", 0.1667, 0.8333, 0.0698], ["N", 0.0, 0.0, 0.0698], ["N", 0.1667, 0.3333, 0.0698], ["N", 0.3333, 0.6667, 0.0698], ["N", 0.3333, 0.1667, 0.0698], ["N", 0.5, 0.5, 0.0698], ["N", 0.6667, 0.8333, 0.0698], ["N", 0.5, 0.0, 0.0698], ["N", 0.6667, 0.3333, 0.0698], ["N", 0.8333, 0.6667, 0.0698], ["N", 0.8333, 0.1667, 0.0698], ["Ga", 0.0, 0.5, 0.112], ["Ga", 0.1667, 0.8333, 0.112], ["Ga", 0.0, 0.0, 0.112], ["Ga", 0.1667, 0.3333, 0.112], ["Ga", 0.3333, 0.6667, 0.112], ["Ga", 0.3333, 0.1667, 0.112], ["Ga", 0.5, 0.5, 0.112], ["Ga", 0.6667, 0.8333, 0.112], ["Ga", 0.5, 0.0, 0.112], ["Ga", 0.6667, 0.3333, 0.112], ["Ga", 0.8333, 0.6667, 0.112], ["Ga", 0.8333, 0.1667, 0.112], ["N", 0.1667, 0.6667, 0.1258], ["N", 0.3333, 1.0, 0.1258], ["N", 0.1667, 0.1667, 0.1258], ["N", 0.3333, 0.5, 0.1258], ["N", 0.5, 0.8333, 0.1258], ["N", 0.5, 0.3333, 0.1258], ["N", 0.6667, 0.6667, 0.1258], ["N", 0.8333, 1.0, 0.1258], ["N", 0.6667, 0.1667, 0.1258], ["N", 0.8333, 0.5, 0.1258], ["N", 0.0, 0.8333, 0.1258], ["N", 1.0, 0.3333, 0.1258], ["Ga", 0.1667, 0.6667, 0.168], ["Ga", 0.3333, 1.0, 0.168], ["Ga", 0.1667, 0.1667, 0.168], ["Ga", 0.3333, 0.5, 0.168], ["Ga", 0.5, 0.8333, 0.168], ["Ga", 0.5, 0.3333, 0.168], ["Ga", 0.6667, 0.6667, 0.168], ["Ga", 0.8333, 1.0, 0.168], ["Ga", 0.6667, 0.1667, 0.168], ["Ga", 0.8333, 0.5, 0.168], ["Ga", 0.0, 0.8333, 0.168], ["Ga", 1.0, 0.3333, 0.168], ["N", 0.0, 0.5, 0.1819], ["N", 0.1667, 0.8333, 0.1819], ["N", 0.0, 0.0, 0.1819], ["N", 0.1667, 0.3333, 0.1819], ["N", 0.3333, 0.6667, 0.1819], ["N", 0.3333, 0.1667, 0.1819], ["N", 0.5, 0.5, 0.1819], ["N", 0.6667, 0.8333, 0.1819], ["N", 0.5, 0.0, 0.1819], ["N", 0.6667, 0.3333, 0.1819], ["N", 0.8333, 0.6667, 0.1819], ["N", 0.8333, 0.1667, 0.1819], ["Ga", 0.0, 0.5, 0.2241], ["Ga", 0.1667, 0.8333, 0.2241], ["Ga", 0.0, 0.0, 0.2241], ["Ga", 0.1667, 0.3333, 0.2241], ["Ga", 0.3333, 0.6667, 0.2241], ["Ga", 0.3333, 0.1667, 0.2241], ["Ga", 0.5, 0.5, 0.2241], ["Ga", 0.6667, 0.8333, 0.2241], ["Ga", 0.5, 0.0, 0.2241], ["Ga", 0.6667, 0.3333, 0.2241], ["Ga", 0.8333, 0.6667, 0.2241], ["Ga", 0.8333, 0.1667, 0.2241], ["N", 0.1667, 0.6667, 0.2379], ["N", 0.3333, 1.0, 0.2379], ["N", 0.1667, 0.1667, 0.2379], ["N", 0.3333, 0.5, 0.2379], ["N", 0.5, 0.8333, 0.2379], ["N", 0.5, 0.3333, 0.2379], ["N", 0.6667, 0.6667, 0.2379], ["N", 0.8333, 1.0, 0.2379], ["N", 0.6667, 0.1667, 0.2379], ["N", 0.8333, 0.5, 0.2379], ["N", 0.0, 0.8333, 0.2379], ["N", 1.0, 0.3333, 0.2379], ["H", 0.3333, 1.0, 0.2599], ["H", 0.1667, 0.1667, 0.2599], ["H", 0.3333, 0.5, 0.2599], ["H", 0.5, 0.8333, 0.2599], ["H", 0.6667, 0.6667, 0.2599], ["H", 0.6667, 0.1667, 0.2599], ["H", 0.8333, 0.5, 0.2599], ["H", 0.0, 0.8333, 0.2599], ["H", 1.0, 0.3333, 0.2599], ["Ge", 0.8576, 0.0373, 0.9393], ["Ge", 0.9384, 0.2557, 0.8275], ["O", 0.5902, 0.4058, 0.8866], ["O", 0.362, 0.4222, 0.7894], ["O", 0.2881, 0.0785, 0.7978], ["O", 0.9709, 0.0664, 0.7058], ["O", 0.7574, 0.9441, 0.9099], ["O", 0.7729, 0.1073, 0.822], ["O", 0.4799, 0.0133, 0.9603], ["O", 0.5006, 0.6748, 0.9107], ["Sc", 0.0521, 0.678, 0.8259], ["Sc", 0.0014, 0.3521, 0.9374], ["O", 0.434, 0.8973, 0.7502], ["O", 0.0542, 0.5193, 0.962], ["O", 0.5522, 0.1915, 0.7529], ["O", 0.3841, 0.8332, 0.6863], ["O", 0.4224, 0.1364, 0.9105], ["O", 0.3607, 0.6811, 0.9606], ["O", 0.4787, 0.4812, 0.6459], ["Sc", 0.2232, 0.9289, 0.8897], ["O", 0.1235, 0.2853, 0.7509], ["Ge", 0.0136, 0.7765, 0.7548], ["O", 0.1076, 0.9815, 0.9125], ["O", 0.7255, 0.7359, 0.7611], ["O", 0.8986, 0.6646, 0.7289], ["O", 0.0307, 0.3584, 0.7012], ["Sc", 0.0228, 0.3316, 0.6594], ["O", 0.2611, 0.9997, 0.7097], ["O", 0.8356, 0.6348, 0.96], ["Sc", 0.3108, 0.0128, 0.7552], ["Sc", 0.9953, 0.5268, 0.8847], ["O", 0.6411, 0.4739, 0.6943], ["O", 0.0407, 0.504, 0.6428], ["O", 0.113, 0.6387, 0.7019], ["O", 0.8274, 0.1544, 0.9602], ["O", 0.9607, 0.9776, 0.9586], ["Ge", 0.3388, 0.3245, 0.6592], ["O", 0.8603, 0.4105, 0.9155], ["O", 0.1874, 0.3209, 0.6437], ["Sc", 0.2046, 0.6924, 0.9345], ["O", 0.8248, 0.8786, 0.8132], ["O", 0.6796, 0.778, 0.6963], ["O", 0.6509, 0.8536, 0.6448], ["O", 0.8455, 0.1775, 0.6439], ["Sc", 0.9224, 0.1872, 0.7288], ["O", 0.8014, 0.6553, 0.9051], ["O", 0.6174, 0.3104, 0.9583], ["Sc", 0.7383, 0.4826, 0.9294], ["O", 0.5354, 0.1583, 0.6958], ["O", 0.2788, 0.5892, 0.7571], ["O", 0.3661, 0.5968, 0.7048], ["Sc", 0.4973, 0.7235, 0.673], ["O", 0.9439, 0.4213, 0.7481], ["O", 0.8381, 0.4106, 0.6863], ["Sc", 0.3592, 0.006, 0.672], ["O", 0.7445, 0.0913, 0.6984], ["Sc", 0.6983, 0.6472, 0.7229], ["Ge", 0.4095, 0.0833, 0.8231], ["Ge", 0.4234, 0.2619, 0.8851], ["O", 0.1491, 0.3083, 0.9598], ["O", 0.0814, 0.2693, 0.8074], ["Ge", 0.748, 0.4847, 0.6662], ["O", 0.8363, 0.638, 0.647], ["O", 0.5109, 0.5274, 0.9599], ["O", 0.3586, 0.1255, 0.8579], ["Sc", 0.7141, 0.2278, 0.7876], ["O", 0.5555, 0.8822, 0.8655], ["O", 0.0663, 0.7105, 0.907], ["Sc", 0.7277, 0.5928, 0.8662], ["Sc", 0.5004, 0.3013, 0.7227], ["O", 0.1451, 0.4938, 0.9098], ["O", 0.9595, 0.9801, 0.6461], ["O", 0.9914, 0.172, 0.9177], ["O", 0.6747, 0.338, 0.643], ["O", 0.7593, 0.1246, 0.7569], ["Sc", 0.5972, 0.0628, 0.7296], ["Ge", 0.7774, 0.7263, 0.795], ["O", 0.6446, 0.5793, 0.8162], ["Sc", 0.0927, 0.4391, 0.7785], ["Ge", 0.9722, 0.4798, 0.7128], ["Sc", 0.6791, 0.1749, 0.6666], ["O", 0.4129, 0.9218, 0.8187], ["O", 0.3859, 0.4914, 0.8487], ["Sc", 0.6705, 0.8968, 0.8288], ["O", 0.6599, 0.8308, 0.9617], ["O", 0.3296, 0.8338, 0.9002], ["Ge", 0.4645, 0.1511, 0.9476], ["O", 0.2054, 0.8523, 0.6444], ["O", 0.1479, 0.8141, 0.9589], ["Sc", 0.3472, 0.7572, 0.7864], ["O", 0.936, 0.7131, 0.7912], ["O", 0.1801, 0.7887, 0.7577], ["O", 0.5768, 0.2149, 0.8162], ["O", 0.9075, 0.3691, 0.8046], ["Sc", 0.9782, 0.7941, 0.9329], ["O", 0.3205, 0.1635, 0.9613], ["O", 0.3415, 0.6545, 0.6424], ["Sc", 0.166, 0.1726, 0.9311], ["Sc", 0.8178, 0.9578, 0.6738], ["Sc", 0.2161, 0.2219, 0.7845], ["Ge", 0.5119, 0.6781, 0.9484], ["Sc", 0.1556, 0.0987, 0.7176], ["O", 0.5172, 0.0385, 0.6434], ["Sc", 0.2996, 0.7259, 0.7238], ["O", 0.0008, 0.3208, 0.8617], ["O", 0.5194, 0.4799, 0.7383], ["O", 0.0823, 0.9603, 0.7535], ["Sc", 0.3313, 0.454, 0.735], ["Sc", 0.2098, 0.4342, 0.8733], ["O", 0.4914, 0.7196, 0.8082], ["Ge", 0.4647, 0.5467, 0.8153], ["O", 0.8935, 0.5755, 0.8526], ["O", 0.3129, 0.2047, 0.7475], ["O", 0.3373, 0.1731, 0.6456], ["O", 0.3166, 0.2972, 0.6965], ["Ge", 0.6269, 0.8127, 0.8898], ["O", 0.1648, 0.6188, 0.8028], ["O", 0.1827, 0.5949, 0.8588], ["O", 0.1842, 0.8398, 0.8501], ["Sc", 0.1983, 0.6863, 0.661], ["O", 0.2873, 0.2917, 0.8955], ["O", 0.6953, 0.7592, 0.8618], ["Sc", 0.341, 0.7882, 0.8591]]}, "structure_after_r2scan": {"lattice_angstrom": [[9.567, 5.524, 0.0], [-9.567, 5.524, 0.0], [0.0, 0.0, 46.364]], "sites_fractional": [["Ga", 0.0077, 0.505, 0.6038], ["Ga", 0.1729, 0.8411, 0.6053], ["Ga", 0.9979, 0.9996, 0.6086], ["Ga", 0.1732, 0.3342, 0.6031], ["Ga", 0.3401, 0.6699, 0.6032], ["Ga", 0.3365, 0.1677, 0.6049], ["Ga", 0.502, 0.5023, 0.6057], ["Ga", 0.6697, 0.8413, 0.6064], ["Ga", 0.5051, 0.0049, 0.6049], ["Ga", 0.6707, 0.3371, 0.6032], ["Ga", 0.8372, 0.6678, 0.6074], ["Ga", 0.8375, 0.1679, 0.6043], ["N", 0.1726, 0.6733, 0.591], ["N", 0.3384, 0.0051, 0.5909], ["N", 0.1674, 0.1639, 0.5918], ["N", 0.3375, 0.5014, 0.5904], ["N", 0.504, 0.839, 0.5907], ["N", 0.5025, 0.3361, 0.5913], ["N", 0.67, 0.6702, 0.5934], ["N", 0.8363, 0.0026, 0.5911], ["N", 0.6727, 0.1713, 0.5907], ["N", 0.8395, 0.5041, 0.5913], ["N", 0.002, 0.8347, 0.593], ["N", 0.006, 0.3359, 0.5912], ["Ga", 0.1677, 0.6682, 0.5491], ["Ga", 0.3341, 0.0006, 0.5491], ["Ga", 0.1659, 0.1649, 0.5496], ["Ga", 0.3342, 0.5002, 0.5486], ["Ga", 0.5012, 0.8347, 0.5491], ["Ga", 0.4998, 0.3336, 0.5492], ["Ga", 0.6674, 0.6676, 0.5503], ["Ga", 0.8339, 0.0, 0.5495], ["Ga", 0.6674, 0.1669, 0.549], ["Ga", 0.8344, 0.5014, 0.5492], ["Ga", 1.0, 0.8337, 0.5503], ["Ga", 0.0005, 0.3333, 0.549], ["N", 0.0, 0.5, 0.5353], ["N", 0.1667, 0.8333, 0.5353], ["N", 0.0, 0.0, 0.5353], ["N", 0.1667, 0.3333, 0.5353], ["N", 0.3333, 0.6667, 0.5353], ["N", 0.3333, 0.1667, 0.5353], ["N", 0.5, 0.5, 0.5353], ["N", 0.6667, 0.8333, 0.5353], ["N", 0.5, 0.0, 0.5353], ["N", 0.6667, 0.3333, 0.5353], ["N", 0.8333, 0.6667, 0.5353], ["N", 0.8333, 0.1667, 0.5353], ["Ga", 0.0, 0.5, 0.4931], ["Ga", 0.1667, 0.8333, 0.4931], ["Ga", 0.0, 0.0, 0.4931], ["Ga", 0.1667, 0.3333, 0.4931], ["Ga", 0.3333, 0.6667, 0.4931], ["Ga", 0.3333, 0.1667, 0.4931], ["Ga", 0.5, 0.5, 0.4931], ["Ga", 0.6667, 0.8333, 0.4931], ["Ga", 0.5, 0.0, 0.4931], ["Ga", 0.6667, 0.3333, 0.4931], ["Ga", 0.8333, 0.6667, 0.4931], ["Ga", 0.8333, 0.1667, 0.4931], ["N", 0.1667, 0.6667, 0.4793], ["N", 0.3333, 1.0, 0.4793], ["N", 0.1667, 0.1667, 0.4793], ["N", 0.3333, 0.5, 0.4793], ["N", 0.5, 0.8333, 0.4793], ["N", 0.5, 0.3333, 0.4793], ["N", 0.6667, 0.6667, 0.4793], ["N", 0.8333, 1.0, 0.4793], ["N", 0.6667, 0.1667, 0.4793], ["N", 0.8333, 0.5, 0.4793], ["N", 0.0, 0.8333, 0.4793], ["N", 1.0, 0.3333, 0.4793], ["Ga", 0.1667, 0.6667, 0.4371], ["Ga", 0.3333, 1.0, 0.4371], ["Ga", 0.1667, 0.1667, 0.4371], ["Ga", 0.3333, 0.5, 0.4371], ["Ga", 0.5, 0.8333, 0.4371], ["Ga", 0.5, 0.3333, 0.4371], ["Ga", 0.6667, 0.6667, 0.4371], ["Ga", 0.8333, 1.0, 0.4371], ["Ga", 0.6667, 0.1667, 0.4371], ["Ga", 0.8333, 0.5, 0.4371], ["Ga", 0.0, 0.8333, 0.4371], ["Ga", 1.0, 0.3333, 0.4371], ["N", 0.0, 0.5, 0.4233], ["N", 0.1667, 0.8333, 0.4233], ["N", 0.0, 0.0, 0.4233], ["N", 0.1667, 0.3333, 0.4233], ["N", 0.3333, 0.6667, 0.4233], ["N", 0.3333, 0.1667, 0.4233], ["N", 0.5, 0.5, 0.4233], ["N", 0.6667, 0.8333, 0.4233], ["N", 0.5, 0.0, 0.4233], ["N", 0.6667, 0.3333, 0.4233], ["N", 0.8333, 0.6667, 0.4233], ["N", 0.8333, 0.1667, 0.4233], ["Ga", 0.0, 0.5, 0.3811], ["Ga", 0.1667, 0.8333, 0.3811], ["Ga", 0.0, 0.0, 0.3811], ["Ga", 0.1667, 0.3333, 0.3811], ["Ga", 0.3333, 0.6667, 0.3811], ["Ga", 0.3333, 0.1667, 0.3811], ["Ga", 0.5, 0.5, 0.3811], ["Ga", 0.6667, 0.8333, 0.3811], ["Ga", 0.5, 0.0, 0.3811], ["Ga", 0.6667, 0.3333, 0.3811], ["Ga", 0.8333, 0.6667, 0.3811], ["Ga", 0.8333, 0.1667, 0.3811], ["N", 0.1667, 0.6667, 0.3673], ["N", 0.3333, 1.0, 0.3673], ["N", 0.1667, 0.1667, 0.3673], ["N", 0.3333, 0.5, 0.3673], ["N", 0.5, 0.8333, 0.3673], ["N", 0.5, 0.3333, 0.3673], ["N", 0.6667, 0.6667, 0.3673], ["N", 0.8333, 1.0, 0.3673], ["N", 0.6667, 0.1667, 0.3673], ["N", 0.8333, 0.5, 0.3673], ["N", 0.0, 0.8333, 0.3673], ["N", 1.0, 0.3333, 0.3673], ["H", 0.3333, 1.0, 0.3453], ["H", 0.1667, 0.1667, 0.3453], ["H", 0.3333, 0.5, 0.3453], ["H", 0.5, 0.8333, 0.3453], ["H", 0.6667, 0.6667, 0.3453], ["H", 0.6667, 0.1667, 0.3453], ["H", 0.8333, 0.5, 0.3453], ["H", 0.0, 0.8333, 0.3453], ["H", 1.0, 0.3333, 0.3453], ["Ga", 0.0039, 0.5019, 0.9998], ["Ga", 0.1634, 0.8307, 0.9985], ["Ga", 0.9906, 0.994, 0.9997], ["Ga", 0.1624, 0.3299, 0.9985], ["Ga", 0.3308, 0.6644, 0.0008], ["Ga", 0.3242, 0.1633, 0.0019], ["Ga", 0.4978, 0.4986, 0.9996], ["Ga", 0.6647, 0.8307, 0.0019], ["Ga", 0.4945, 0.9968, 1.0], ["Ga", 0.6596, 0.3285, 0.9998], ["Ga", 0.8297, 0.6591, 0.9993], ["Ga", 0.8293, 0.1638, 0.001], ["N", 0.168, 0.6689, 0.0144], ["N", 0.328, 0.9974, 0.014], ["N", 0.1574, 0.1609, 0.0138], ["N", 0.3298, 0.4965, 0.0134], ["N", 0.4976, 0.8329, 0.0141], ["N", 0.4951, 0.3316, 0.0137], ["N", 0.6658, 0.6633, 0.0142], ["N", 0.8291, 0.9978, 0.0145], ["N", 0.6622, 0.1642, 0.0135], ["N", 0.8301, 0.4922, 0.0132], ["N", 0.9955, 0.8298, 0.0129], ["N", 0.9969, 0.3307, 0.0138], ["Ga", 0.1671, 0.6675, 0.056], ["Ga", 0.3322, 0.9989, 0.0559], ["Ga", 0.1649, 0.1661, 0.0559], ["Ga", 0.3326, 0.4992, 0.0556], ["Ga", 0.4995, 0.8336, 0.0561], ["Ga", 0.4997, 0.3337, 0.056], ["Ga", 0.6669, 0.6659, 0.056], ["Ga", 0.8333, 1.0, 0.0564], ["Ga", 0.6661, 0.1665, 0.0558], ["Ga", 0.8332, 0.4988, 0.0555], ["Ga", 0.9998, 0.833, 0.0553], ["Ga", 0.0001, 0.3334, 0.0556], ["N", 0.0, 0.5, 0.0698], ["N", 0.1667, 0.8333, 0.0698], ["N", 0.0, 0.0, 0.0698], ["N", 0.1667, 0.3333, 0.0698], ["N", 0.3333, 0.6667, 0.0698], ["N", 0.3333, 0.1667, 0.0698], ["N", 0.5, 0.5, 0.0698], ["N", 0.6667, 0.8333, 0.0698], ["N", 0.5, 0.0, 0.0698], ["N", 0.6667, 0.3333, 0.0698], ["N", 0.8333, 0.6667, 0.0698], ["N", 0.8333, 0.1667, 0.0698], ["Ga", 0.0, 0.5, 0.112], ["Ga", 0.1667, 0.8333, 0.112], ["Ga", 0.0, 0.0, 0.112], ["Ga", 0.1667, 0.3333, 0.112], ["Ga", 0.3333, 0.6667, 0.112], ["Ga", 0.3333, 0.1667, 0.112], ["Ga", 0.5, 0.5, 0.112], ["Ga", 0.6667, 0.8333, 0.112], ["Ga", 0.5, 0.0, 0.112], ["Ga", 0.6667, 0.3333, 0.112], ["Ga", 0.8333, 0.6667, 0.112], ["Ga", 0.8333, 0.1667, 0.112], ["N", 0.1667, 0.6667, 0.1258], ["N", 0.3333, 1.0, 0.1258], ["N", 0.1667, 0.1667, 0.1258], ["N", 0.3333, 0.5, 0.1258], ["N", 0.5, 0.8333, 0.1258], ["N", 0.5, 0.3333, 0.1258], ["N", 0.6667, 0.6667, 0.1258], ["N", 0.8333, 1.0, 0.1258], ["N", 0.6667, 0.1667, 0.1258], ["N", 0.8333, 0.5, 0.1258], ["N", 0.0, 0.8333, 0.1258], ["N", 1.0, 0.3333, 0.1258], ["Ga", 0.1667, 0.6667, 0.168], ["Ga", 0.3333, 1.0, 0.168], ["Ga", 0.1667, 0.1667, 0.168], ["Ga", 0.3333, 0.5, 0.168], ["Ga", 0.5, 0.8333, 0.168], ["Ga", 0.5, 0.3333, 0.168], ["Ga", 0.6667, 0.6667, 0.168], ["Ga", 0.8333, 1.0, 0.168], ["Ga", 0.6667, 0.1667, 0.168], ["Ga", 0.8333, 0.5, 0.168], ["Ga", 0.0, 0.8333, 0.168], ["Ga", 1.0, 0.3333, 0.168], ["N", 0.0, 0.5, 0.1819], ["N", 0.1667, 0.8333, 0.1819], ["N", 0.0, 0.0, 0.1819], ["N", 0.1667, 0.3333, 0.1819], ["N", 0.3333, 0.6667, 0.1819], ["N", 0.3333, 0.1667, 0.1819], ["N", 0.5, 0.5, 0.1819], ["N", 0.6667, 0.8333, 0.1819], ["N", 0.5, 0.0, 0.1819], ["N", 0.6667, 0.3333, 0.1819], ["N", 0.8333, 0.6667, 0.1819], ["N", 0.8333, 0.1667, 0.1819], ["Ga", 0.0, 0.5, 0.2241], ["Ga", 0.1667, 0.8333, 0.2241], ["Ga", 0.0, 0.0, 0.2241], ["Ga", 0.1667, 0.3333, 0.2241], ["Ga", 0.3333, 0.6667, 0.2241], ["Ga", 0.3333, 0.1667, 0.2241], ["Ga", 0.5, 0.5, 0.2241], ["Ga", 0.6667, 0.8333, 0.2241], ["Ga", 0.5, 0.0, 0.2241], ["Ga", 0.6667, 0.3333, 0.2241], ["Ga", 0.8333, 0.6667, 0.2241], ["Ga", 0.8333, 0.1667, 0.2241], ["N", 0.1667, 0.6667, 0.2379], ["N", 0.3333, 1.0, 0.2379], ["N", 0.1667, 0.1667, 0.2379], ["N", 0.3333, 0.5, 0.2379], ["N", 0.5, 0.8333, 0.2379], ["N", 0.5, 0.3333, 0.2379], ["N", 0.6667, 0.6667, 0.2379], ["N", 0.8333, 1.0, 0.2379], ["N", 0.6667, 0.1667, 0.2379], ["N", 0.8333, 0.5, 0.2379], ["N", 0.0, 0.8333, 0.2379], ["N", 1.0, 0.3333, 0.2379], ["H", 0.3333, 1.0, 0.2599], ["H", 0.1667, 0.1667, 0.2599], ["H", 0.3333, 0.5, 0.2599], ["H", 0.5, 0.8333, 0.2599], ["H", 0.6667, 0.6667, 0.2599], ["H", 0.6667, 0.1667, 0.2599], ["H", 0.8333, 0.5, 0.2599], ["H", 0.0, 0.8333, 0.2599], ["H", 1.0, 0.3333, 0.2599], ["Ge", 0.8527, 0.034, 0.9393], ["Ge", 0.9424, 0.2624, 0.8289], ["O", 0.5888, 0.4053, 0.8875], ["O", 0.3713, 0.4292, 0.7924], ["O", 0.2901, 0.0876, 0.798], ["O", 0.9791, 0.0896, 0.7053], ["O", 0.734, 0.9572, 0.9114], ["O", 0.7792, 0.1134, 0.8221], ["O", 0.4784, 0.0104, 0.9605], ["O", 0.5049, 0.6735, 0.9102], ["Sc", 0.0532, 0.6657, 0.8275], ["Sc", 0.0007, 0.3477, 0.9376], ["O", 0.441, 0.9052, 0.7504], ["O", 0.0565, 0.5154, 0.9623], ["O", 0.5443, 0.1934, 0.753], ["O", 0.3935, 0.8475, 0.6869], ["O", 0.4212, 0.1345, 0.9108], ["O", 0.3618, 0.679, 0.9603], ["O", 0.4793, 0.4818, 0.646], ["Sc", 0.2184, 0.9211, 0.8897], ["O", 0.1261, 0.2974, 0.7531], ["Ge", 0.0159, 0.7679, 0.7555], ["O", 0.1053, 0.9764, 0.913], ["O", 0.7525, 0.7328, 0.7602], ["O", 0.9058, 0.6373, 0.7299], ["O", 0.0393, 0.3811, 0.7032], ["Sc", 0.024, 0.3418, 0.6622], ["O", 0.2719, 0.0118, 0.7104], ["O", 0.8343, 0.6303, 0.9606], ["Sc", 0.315, 0.0202, 0.7557], ["Sc", 0.9885, 0.5185, 0.8854], ["O", 0.6414, 0.4774, 0.6946], ["O", 0.0464, 0.5118, 0.6431], ["O", 0.1215, 0.6524, 0.7024], ["O", 0.8291, 0.1541, 0.9608], ["O", 0.955, 0.9725, 0.9587], ["Ge", 0.3365, 0.3288, 0.6594], ["O", 0.8578, 0.4073, 0.9171], ["O", 0.186, 0.3286, 0.6445], ["Sc", 0.2038, 0.6882, 0.9343], ["O", 0.8334, 0.8826, 0.8124], ["O", 0.6848, 0.7871, 0.6969], ["O", 0.6587, 0.8667, 0.6449], ["O", 0.8506, 0.1865, 0.6446], ["Sc", 0.9293, 0.2094, 0.7293], ["O", 0.799, 0.6542, 0.9063], ["O", 0.6142, 0.3075, 0.9588], ["Sc", 0.7335, 0.4793, 0.93], ["O", 0.54, 0.1702, 0.6958], ["O", 0.2841, 0.5959, 0.7565], ["O", 0.3661, 0.6061, 0.7029], ["Sc", 0.5037, 0.7415, 0.6731], ["O", 0.9482, 0.4267, 0.7498], ["O", 0.8457, 0.4242, 0.6871], ["Sc", 0.3626, 0.0148, 0.672], ["O", 0.7482, 0.102, 0.6988], ["Sc", 0.6905, 0.6453, 0.7221], ["Ge", 0.4109, 0.0874, 0.8229], ["Ge", 0.4231, 0.2596, 0.8853], ["O", 0.1475, 0.3035, 0.9598], ["O", 0.0916, 0.2819, 0.8105], ["Ge", 0.7509, 0.4904, 0.6667], ["O", 0.8356, 0.6439, 0.6474], ["O", 0.5114, 0.5251, 0.9598], ["O", 0.3609, 0.1245, 0.858], ["Sc", 0.7219, 0.2396, 0.7882], ["O", 0.5518, 0.8765, 0.8642], ["O", 0.0642, 0.7059, 0.9075], ["Sc", 0.7281, 0.5957, 0.8673], ["Sc", 0.4946, 0.3031, 0.7229], ["O", 0.1449, 0.4912, 0.9099], ["O", 0.9672, 0.9892, 0.6468], ["O", 0.9885, 0.1651, 0.9176], ["O", 0.6789, 0.3447, 0.6433], ["O", 0.7617, 0.1384, 0.7573], ["Sc", 0.6004, 0.0724, 0.7296], ["Ge", 0.7885, 0.7279, 0.7957], ["O", 0.6525, 0.5876, 0.8177], ["Sc", 0.1007, 0.4485, 0.7793], ["Ge", 0.9693, 0.5073, 0.7159], ["Sc", 0.682, 0.1826, 0.6668], ["O", 0.4103, 0.9257, 0.8182], ["O", 0.3971, 0.5158, 0.8509], ["Sc", 0.6825, 0.903, 0.8293], ["O", 0.661, 0.8269, 0.9618], ["O", 0.3273, 0.8274, 0.8994], ["Ge", 0.4623, 0.1478, 0.9478], ["O", 0.2085, 0.8571, 0.6448], ["O", 0.1483, 0.8104, 0.9592], ["Sc", 0.357, 0.7666, 0.7859], ["O", 0.9437, 0.7088, 0.7924], ["O", 0.1873, 0.7926, 0.7581], ["O", 0.5792, 0.2187, 0.8162], ["O", 0.9152, 0.3799, 0.8065], ["Sc", 0.9765, 0.7889, 0.9335], ["O", 0.3179, 0.1598, 0.9614], ["O", 0.3501, 0.6678, 0.6424], ["Sc", 0.1641, 0.1676, 0.9308], ["Sc", 0.8251, 0.9707, 0.6741], ["Sc", 0.2237, 0.2359, 0.7859], ["Ge", 0.5131, 0.676, 0.948], ["Sc", 0.1517, 0.0961, 0.7181], ["O", 0.5201, 0.0465, 0.6435], ["Sc", 0.3059, 0.7363, 0.7238], ["O", 0.9966, 0.3219, 0.8638], ["O", 0.5106, 0.4851, 0.7375], ["O", 0.0727, 0.9465, 0.7512], ["Sc", 0.3216, 0.4577, 0.7319], ["Sc", 0.2094, 0.4363, 0.8733], ["O", 0.5052, 0.7311, 0.8078], ["Ge", 0.4733, 0.5592, 0.8169], ["O", 0.8897, 0.5733, 0.8543], ["O", 0.3052, 0.206, 0.7479], ["O", 0.3357, 0.177, 0.646], ["O", 0.3133, 0.3021, 0.6967], ["Ge", 0.6266, 0.8172, 0.8898], ["O", 0.1796, 0.6275, 0.8034], ["O", 0.1718, 0.5906, 0.8584], ["O", 0.1818, 0.8347, 0.8503], ["Sc", 0.203, 0.6921, 0.6616], ["O", 0.2851, 0.2879, 0.895], ["O", 0.7127, 0.7754, 0.8634], ["Sc", 0.3381, 0.784, 0.8581]]}, "definitions": "The barrier for holes is the channel's valence edge less the insulator's, and that for electrons is the insulator's conduction edge less the channel's. By our own rule, the glass's valence edge passes over one filled level for every 20 anions, which in oxides usually puts it 0.2 to 0.7 eV under the highest, and with nitrogen can put it further. Its conduction edge passes over up to as many empty levels that are spread over fewer than ten atoms.", "run_times": ["r²SCAN and HSE06 on the channel's crystal (4 atoms): 11 s on 16 vCPUs (Intel Xeon).", "melt, quench and vibrations of the glass with PET-MAD, 6 runs (106 atoms): 1,790 to 2,184 s each on 4 vCPUs (AMD EPYC).", "r²SCAN relaxation of the glass in the DFT code, 6 runs (106 atoms): 248 to 671 s each on 16 vCPUs (AMD EPYC, Intel Xeon).", "levels of the glass in the DFT code, once with HSE06 and twice with dielectric-dependent PBE0, 6 runs (106 atoms): 254 to 544 s each on 16 vCPUs (AMD EPYC, Intel Xeon).", "melt and quench of the insulator on the channel with PET-MAD, 10 runs (291 atoms): 584 to 1,786 s each on 16 vCPUs (AMD EPYC, Intel Xeon).", "r²SCAN relaxation of the stack in the DFT code, 10 runs (381 atoms): 307 to 1,155 s each on 16 vCPUs (AMD EPYC, Intel Xeon)."]}